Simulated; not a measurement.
{"formula": "C8H9NOS", "space_group": "P-1", "property": "band gap", "method": {"name": "HSE06, without phonons or spin–orbit coupling, but for the values that name the coupling", "program": "dft", "known_error": "In our tests on crystals of molecules or rare-gas atoms, HSE06's gap was 2 to 4.6 eV narrower than our G₀W₀'s and 3.8 narrower than one measured band gap, though 0.3 above one edge of absorption."}, "notes": ["Coordinates of k are in the reciprocal axes of the conventional cell."], "structure": {"cell": {"a": 5.693, "b": 8.12, "c": 9.555, "alpha": 63.28, "beta": 76.71, "gamma": 83.33}, "sites": [["C", "2i", -0.0053, 0.2823, 0.4912], ["C", "2i", 0.0659, 0.2071, 0.228], ["C", "2i", 0.1458, 0.7039, 0.7337], ["C", "2i", 0.1803, 0.6665, 0.6017], ["C", "2i", 0.2047, 0.1923, 0.4524], ["C", "2i", 0.2408, 0.1541, 0.3215], ["C", "2i", 0.2858, 0.207, 0.9742], ["C", "2i", 0.3353, 0.6442, 0.1401], ["H", "2i", 0.0329, 0.9146, 0.903], ["H", "2i", 0.0315, 0.6891, 0.4059], ["H", "2i", 0.2808, 0.664, 0.8074], ["H", "2i", 0.2356, 0.5601, 0.1124], ["H", "2i", 0.2351, 0.77, 0.1321], ["H", "2i", 0.3441, 0.5966, 0.5716], ["H", "2i", 0.341, 0.1509, 0.5252], ["H", "2i", 0.4012, 0.0815, 0.2914], ["H", "2i", 0.3759, 0.5663, 0.2591], ["O", "2i", 0.4453, 0.3104, 0.979], ["N", "2i", 0.0959, 0.1647, 0.0958], ["S", "2i", 0.3116, 0.1423, 0.8275]], "relaxed_in": "r²SCAN+rVV10", "starting_structure": "a measured one from the Crystallography Open Database"}, "values": {"band_gap_eV": 4.47, "gap_type": "direct", "valence_top_at": "zone-boundary point k = (0.5, 0.5, 0.5)", "conduction_bottom_at": "zone-boundary point k = (0.5, 0.5, 0.5)", "least_direct_gap_eV": 4.47, "band_gap_with_spin_orbit_eV": 4.47}, "ground_state": {"method": "r²SCAN+rVV10", "program": "dft", "energy_above_hull_meV_per_atom": 189, "band_gap_eV": 3.66, "magnetic_order": "none"}, "notes_on_the_results": {"notes": ["The conduction bands are as low at a point near k = (0.38, 0.3, 0.42), to within 0.01 eV.", "Spin–orbit coupling doesn't change the gap in r²SCAN on this structure, and so is taken not to change HSE06's.", "The remaining notes are on the crystal's structure and ground state.", "Its volume ends 7% smaller than in the measured structure from which it began. The calculation leaves out thermal and zero-point expansion."]}, "run_times": {"this_property": ["HSE06 single point with band energies (40 atoms, 18 k-points, bands at 8 k-points): 27 s on 16 vCPUs (Intel Xeon).", "r²SCAN single point, 2 runs (40 atoms): 5 s (36 k-points) and 10 s (112 k-points) on 16 vCPUs (AMD EPYC).", "r²SCAN single point with band energies, 3 runs (40 atoms, 36 k-points): from 4 s (bands at 15 k-points) to 14 s (bands at 114 k-points) on 16 vCPUs, summing to 27 s.", "r²SCAN+SOC single point with band energies (40 atoms, 36 k-points, with a search for the band edges over many further k-points): 35 s on 16 vCPUs (Intel Xeon).", "Together these used 28 vCPU-minutes.", "Of these, the runs added for a study of the band edges with spin–orbit coupling (methods run: r²SCAN, r²SCAN+SOC) used 21 vCPU-minutes.", "A calculation may also rest on runs that weren't added for it."]}}